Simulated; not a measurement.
{"formula": "EuEr2S4", "space_group": "Pnma", "property": "refractive index and optical absorption", "method": {"name": "r²SCAN by independent particles, moved to HSE06's gap, without excitons, local fields, phonons or spin–orbit coupling", "program": "our DFT code", "known_error": "We have no test on magnets or with 4f electrons held in the core, and in our tests on 54 other crystals with direct gaps over 1.2 eV, it missed the refractive index measured below the gap by 3% on average."}, "notes": ["Spin–orbit coupling, which is left out, may lower the onsets.", "The onsets share the error of HSE06's gap. In our tests on three rock-salt chalcogenides of divalent europium, HSE06's gap was 1 to 1.5 eV narrower than the measured one, and we have no test on its other compounds.", "The remaining notes are on the crystal's structure and ground state.", "Er is calculated as trivalent, with its 4f electrons held in the core, so their moment and levels are left out. Its PAW file is pslibrary's, regenerated with an added f projector that was set by agreement with VASP.", "r²SCAN can make the volume of a compound of divalent Eu 5% too small.", "r²SCAN puts europium's filled 4f states too high, so the real gap may be much wider than r²SCAN's.", "r²SCAN can choose the wrong magnetic order, or give one to a crystal that really has none."], "caution": "Some of these results are doubtful; see the notes after them.", "structure": {"cell": {"a": 11.856, "b": 3.929, "c": 14.14}, "sites": [["Eu", "4c", 0.2419, 0.25, 0.1627], ["Er", "4c", 0.0658, 0.25, 0.3891], ["Er", "4c", 0.0826, 0.25, 0.9002], ["S", "4c", 0.0883, 0.25, 0.5783], ["S", "4c", 0.2936, 0.25, 0.8246], ["S", "4c", 0.3697, 0.25, 0.529], ["S", "4c", 0.4753, 0.25, 0.2844]], "relaxed_in": "r²SCAN", "starting_structure": "a calculated one from the Materials Project"}, "values": {"refractive_index_at_long_wavelengths": 2.44, "electronic_permittivity": 5.95, "refractive_index_at_589_nm": 2.42, "refractive_index_at_589_nm_by_polarisation": {"along a": 2.57, "along b": 2.27, "along c": 2.44}, "birefringence_at_long_wavelengths": 0.178, "birefringence_at_589_nm": 0.305, "abbe_number": null, "onset_of_direct_absorption_at_1_per_μm_eV": 1.65, "onset_above_band_gap_eV": 0.0, "onset_of_direct_absorption_at_10_per_μm_eV": 2.7, "direct_absorption_at_589_nm_per_μm": 7.7, "efficiency_of_an_ideal_solar_cell_0.5_μm_thick_by_direct_absorption_percent": 29.7}, "ground_state": {"method": "r²SCAN", "program": "our DFT code", "energy_above_hull_meV_per_atom": 0, "magnetic_order_without_the_4f_moments_of_Er": "antiferromagnetic", "kind_of_order_is_decided_in_this_method": false}, "notes_on_the_results": {"notes": ["Every transition is moved up by 1.47 eV, which makes the least direct gap 1.65 eV, as in HSE06. That is also its band gap.", "The transition across r²SCAN's least direct gap, at Γ, is weak: its Kane energy 2|p|²/m is 0.04 eV, as a mean over polarisations (0.00 along a, 0.11 along b and 0.00 along c). That is summed over the 2 transitions within about 0.03 eV of the lowest. No transition at that point up to 3.0 eV higher has a mean Kane energy of 1 eV.", "Some polarisation reaches 1 per μm at 1.65 eV, and at 1.81 eV all of them do, a spread of 0.15 eV. By axis, it is first reached at 1.81 eV along a, 1.65 eV along b and 1.74 eV along c.", "Up to 9 eV, the mean ε₂, smoothed by 0.1 eV, has peaks of 2.3 at 1.9 eV, 1.8 at 2.8 eV and 8.0 at 5.9 eV.", "Light of 589 nm lies above the direct gap, so the index there is the real part of a complex one, which we haven't tested and which can change fast with the wavelength. The mean index doesn't rise from 656 nm to 486, where it is 2.61 and 2.47, so it has no Abbe number.", "Sunlight (AM1.5G) offers 24.0 mA/cm² above the band gap of 1.65 eV, of which a film 500 nm thick on a mirror, with no reflection at its front, absorbs 23.8. With only the radiative loss of a perfect absorber with that gap, a film's efficiency would be 29.7%. That is as uncertain as the absorption near the edge.", "The shift exceeds the gap that it corrects, so the strength of the absorption near the edge is uncertain. Where that absorption is strong, the index is uncertain too, even at long wavelengths. In a magnet one shift for all transitions is crude, and those within an ion's own shell, which colour many such crystals, are missing. The 4f electrons of Er are held in the core, so every transition from or to them is missing, and the real crystal can absorb light below these onsets. r²SCAN misplaces the f levels of Eu, so the transitions from or to them are unreliable.", "The remaining notes are on the crystal's structure and ground state.", "The magnetic order is undecided, since the lowest states are too close to rank with confidence."]}, "run_times": {"this_property": ["Our DFT code, HSE06 single point with band energies (28 atoms, 12 k-points, bands at 4 k-points, spin-polarised): 12 min on 32 vCPUs (AMD EPYC).", "Our DFT code, r²SCAN single point with independent-particle optics (28 atoms, 56 k-points, 28-point k-mesh for the optics, 335 bands, k·p interpolation between the k-points, spin-polarised): 4.8 min on 16 vCPUs (AMD EPYC).", "Our DFT code, r²SCAN single point with independent-particle optics (28 atoms, 56 k-points, 1 k-point for the optics, 123 empty bands, spin-polarised): 4.4 min on 16 vCPUs (AMD EPYC).", "Together these used 8.6 vCPU-hours."]}}